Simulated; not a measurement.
{"formula": "MgRuSn", "space_group": "Imma", "property": "orbital make-up of the electronic states", "method": {"name": "r²SCAN, with Löwdin's projections of the states", "program": "our DFT code", "known_error": "In our tests on 61 crystals, our DFT code and VASP agreed within 0.05 eV on a centre and 1 point on a share nine times in ten, but another choice of orbitals often changes a share by 10 to 60% of itself, and typically moves a centre by 0.1 eV, or by 0.3 for an early metal's d and 0.7 for a metal's p."}, "notes": ["Our DFT code projects the states on free atoms' orbitals, made orthogonal by Löwdin's method, and our own script averages over energy, so counts and shares are approximate.", "A shell's centre is the mean energy of the middle 80% of its filled states, over all its element's atoms, and its marks are the means around their 10% and 90% points. Its count includes its share of the bonds, so a formally empty shell has one too.", "Energies are from the Fermi level, and states are counted down to −12 eV, or −17 for Sn 5s and Sn 5p. A shell may have gaps between its marks, so its centre is a mean and needn't be a level. Weight in a distant band can pull a mark far out, and the centre too.", "Densities of states are of both spins, and are converged to about 5%, except beside narrow peaks and in dips. Those at the Fermi level are averaged over about 0.1 eV, so beside a steep edge they take in its tail.", "The rest of the states lies in shells that aren't named, such as most elements' outer s, or in no orbital, as between the atoms. Most metals' empty p shells aren't projected on, so their neighbours' counts and shares take in part of that weight.", "These states are calculated without spin–orbit coupling, which would split Sn 5p."], "values": {"filled_shells": {"Ru 4d": {"electrons_per_atom": 7.9, "centre_eV": -1.92, "lower_mark_eV": -3.8, "upper_mark_eV": -0.5}, "Sn 5s": {"electrons_per_atom": 1.4, "centre_eV": -7.95, "lower_mark_eV": -9.4, "upper_mark_eV": -4.6}, "Sn 5p": {"electrons_per_atom": 2.9, "centre_eV": -3.23, "lower_mark_eV": -5.7, "upper_mark_eV": -1.0}}, "states_at_the_fermi_level_per_eV_per_atom": 0.41, "mean_states_per_eV_per_atom_in_ranges_from_the_fermi_level": {"−1.5 to 0 eV": 0.84, "−0.3 to 0 eV": 0.55, "0 to 0.3 eV": 0.29, "0 to 1.5 eV": 0.43}, "shares_at_the_fermi_level_percent": {"Ru 4d": 63, "Sn 5p": 26, "Sn 5s": 2, "the rest": 9}, "states_at_the_fermi_level_per_eV_per_atom_of_its_element": {"Ru 4d": 0.77, "Sn 5s": 0.03, "Sn 5p": 0.31}}, "structure": {"cell": {"a": 6.001, "b": 6.418, "c": 6.271}, "sites": [["Mg", "4a", 0, 0, 0], ["Ru", "4c", 0.25, 0.25, 0.25], ["Sn", "4b", 0, 0, 0.5]], "relaxed_in": "r²SCAN", "starting_structure": "a calculated one from the Alexandria database"}, "ground_state": {"method": "r²SCAN", "program": "our DFT code", "energy_above_hull_meV_per_atom": 55, "magnetic_order": "none"}, "notes_on_the_results": {"notes": ["Within 1.5 eV of the Fermi level the density of states, per eV and atom and averaged over about 0.1 eV, is highest (1.54) at the lower end of that range. Within 1.5 eV of the Fermi level it is lowest (0.26) at +0.25 eV.", "The remaining notes are on the crystal's structure and ground state.", "The crystal lies 55 meV per atom above another structure of this formula, one from OQMD in space group P4/nmm."]}, "run_times": {"this_property": ["Our DFT code, r²SCAN single point with density of states (6 atoms, 8×8×8 k-mesh, 15×15×15 k-mesh for the density of states): 24 s on 16 vCPUs (Intel Xeon)."]}}